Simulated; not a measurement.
{"formula": "Rb2GeSi3O9", "space_group": "P6_3/m", "property": "refractive index and optical absorption", "method": {"name": "r²SCAN by independent particles, moved to HSE06's gap, without excitons, local fields, phonons or spin–orbit coupling", "program": "dft", "known_error": "In our tests on 54 crystals with direct gaps over 1.2 eV, it missed the refractive index measured below the gap by 3% on average, while Abbe numbers were about a quarter too high, and absorption near the edge was often only half the measured."}, "notes": ["The onsets share the error of HSE06's gap. In our tests on 19 crystals other than halides to which it gave over 6 eV, HSE06 missed the measured gap, mostly an edge of absorption, by 0.65 eV on average, and was usually too narrow.", "The remaining notes are on the crystal's structure and ground state.", "The gap in r²SCAN is typically 20 to 30% too narrow, by our tests."], "structure": {"cell": {"a": 6.828, "c": 9.753}, "sites": [["Rb", "4f", "1/3", "2/3", 0.0595], ["Ge", "2b", 0, 0, 0], ["Si", "6h", 0.3728, 0.1392, 0.25], ["O", "6h", 0.4988, 0.4175, 0.25], ["O", "12i", 0.034, 0.7919, 0.6092]], "relaxed_in": "r²SCAN", "starting_structure": "a calculated one from the Materials Cloud three-dimensional crystals database, as copied in the data set Massive Atomic Diversity"}, "values": {"refractive_index_at_long_wavelengths": 1.63, "electronic_permittivity": 2.65, "refractive_index_at_589_nm": 1.64, "refractive_index_at_589_nm_by_polarisation": {"across c": 1.64, "along c": 1.65}, "birefringence_at_long_wavelengths": 0.014, "birefringence_at_589_nm": 0.014, "abbe_number": 79, "onset_of_direct_absorption_at_1_per_μm_eV": 7.45, "onset_above_band_gap_eV": 1.19, "onset_of_direct_absorption_at_10_per_μm_eV": 7.98, "direct_absorption_at_589_nm_per_μm": 0, "efficiency_of_an_ideal_solar_cell_0.5_μm_thick_by_direct_absorption_percent": 0.0}, "ground_state": {"method": "r²SCAN", "program": "dft", "energy_above_hull_meV_per_atom": 0, "magnetic_order": "none"}, "notes_on_the_results": {"notes": ["Every transition is moved up by 1.14 eV, which makes the least direct gap 6.63 eV, as in HSE06. The band gap in HSE06 is 6.27 eV, and without phonons nothing is absorbed between the two.", "The transition across r²SCAN's least direct gap, at Γ, is forbidden or nearly so: its Kane energy 2|p|²/m is under 0.01 eV. The first transition at that point whose mean Kane energy is 1 eV or more lies 0.87 eV higher.", "Direct absorption that is under 1 per μm, but can still matter in a thick piece, begins at the least direct gap of 6.63 eV.", "Some polarisation reaches 1 per μm at 7.18 eV, and at 7.49 eV all of them do, a spread of 0.31 eV. By axis, it is first reached at 7.49 eV across c and 7.18 eV along c.", "Up to 14 eV, the mean ε₂, smoothed, has peaks of 1.0 at 9.0 eV, 2.9 at 10.6 eV, 3.1 at 11.6 eV and 2.6 at 13.7 eV."]}, "run_times": {"this_property": ["HSE06 single point with band energies (30 atoms, 18 k-points, bands at 2 k-points): 27 s on 16 vCPUs (AMD EPYC).", "r²SCAN single point with independent-particle optics, 2 runs (30 atoms, 48 k-points): 23 s (1 k-point for the optics, 55 empty bands) and 15 min (86 empty bands) on 4 vCPUs (AMD EPYC).", "Together these used 68 vCPU-minutes."]}}